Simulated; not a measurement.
{"material": "amorphous Sn₄₉In₃₁Al₂₀ oxide", "nominal_atomic_percent": {"Al": 7.29, "In": 11.29, "O": 63.57, "Sn": 17.85}, "how_its_cells_were_made": "The learned potential PET-MAD-S 1.6 cooled 6 melts of about 99 atoms (starting temperature 3400 to 4100 K) at 74 to 89 K/ps, with its pressure corrected to DFT's, to 45% of their starting temperature, and then to 300 K in a few ps. VASP, in r²SCAN+rVV10 without spin, then relaxed each glass's atoms and volume at 0 K. Springs kept the hot anions from pairing. So fast a quench leaves more disorder than a real glass has, and the composition may really crystallise or unmix.", "cell": "Number 2 of 6. One cell's values scatter about the glass's.", "atoms_in_the_cell": {"Al": 7, "In": 11, "O": 61, "Sn": 17}, "structure": {"method": "A learned potential's quench, last relaxed in r²SCAN+rVV10 by our DFT code.", "cubic_cell_side_angstrom": 10.747, "positions_angstrom": {"Al": [[5.31, 2.28, 5.42], [7.85, 2.16, 4.03], [5.79, 0.11, 2.37], [9.09, 2.6, 9.58], [9.2, 10.39, 9.46], [4.16, 6.39, 3.44], [2.94, 1.69, 2.29]], "In": [[2.83, 1.85, 10.05], [6.35, 1.96, 10.09], [0.73, 9.08, 5.31], [1.25, 6.02, 3.04], [6.77, 4.66, 3.16], [4.09, 4.04, 7.53], [6.66, 0.09, 6.89], [9.82, 1.06, 6.29], [2.71, 6.76, 6.16], [8.25, 8.19, 7.03], [7.66, 4.37, 7.0]], "O": [[9.75, 2.45, 8.01], [7.63, 3.59, 9.13], [9.54, 9.84, 4.99], [0.49, 6.7, 0.58], [3.69, 2.85, 5.77], [6.64, 8.99, 5.92], [8.04, 4.48, 4.9], [2.48, 8.74, 6.77], [8.47, 7.3, 5.13], [7.27, 6.38, 7.72], [9.65, 3.79, 0.01], [10.16, 0.89, 1.77], [7.38, 0.62, 3.02], [2.11, 4.75, 6.83], [9.44, 8.92, 10.49], [2.84, 5.44, 10.6], [0.27, 4.32, 4.24], [3.8, 7.81, 4.65], [3.15, 10.72, 9.12], [0.98, 4.14, 1.8], [10.5, 9.04, 2.21], [1.88, 1.13, 0.99], [6.28, 8.82, 8.65], [3.69, 2.75, 1.11], [4.22, 0.71, 2.97], [0.81, 2.53, 6.22], [2.01, 10.11, 4.06], [7.98, 8.72, 2.57], [6.14, 2.78, 3.97], [4.28, 6.13, 7.53], [5.49, 9.31, 3.24], [5.69, 0.69, 8.64], [4.32, 7.98, 10.09], [9.7, 5.03, 6.82], [8.75, 6.55, 10.3], [4.85, 5.17, 2.27], [9.65, 1.58, 4.19], [9.97, 6.33, 2.95], [7.66, 5.97, 1.73], [2.9, 6.97, 2.23], [10.22, 8.09, 7.63], [2.94, 5.3, 4.32], [4.41, 3.19, 9.43], [4.99, 0.48, 5.6], [6.42, 3.46, 0.79], [5.87, 5.62, 10.16], [5.91, 3.29, 6.81], [0.66, 10.62, 6.82], [5.88, 6.41, 4.09], [8.4, 1.09, 10.12], [0.27, 10.69, 9.63], [2.41, 9.33, 0.83], [0.75, 6.95, 5.08], [8.53, 3.24, 2.67], [7.73, 1.55, 5.81], [0.34, 5.45, 8.95], [1.38, 3.14, 9.37], [1.76, 2.29, 3.45], [8.55, 10.28, 7.81], [1.55, 8.01, 9.33], [5.64, 0.16, 0.57]], "Sn": [[7.75, 4.87, 0.05], [2.03, 3.54, 5.0], [9.18, 7.46, 1.49], [4.54, 4.43, 0.48], [9.66, 5.73, 4.91], [10.49, 2.8, 2.76], [0.86, 4.64, 10.68], [4.93, 9.89, 9.72], [1.58, 9.72, 8.27], [9.2, 10.42, 3.13], [3.89, 9.86, 4.44], [2.57, 7.46, 0.31], [0.41, 3.88, 7.63], [10.39, 7.28, 9.39], [0.7, 10.29, 0.9], [5.62, 6.95, 8.72], [6.86, 8.09, 4.16]]}}, "density": {"method": "The volume that VASP's r²SCAN+rVV10 gave after the learned potential's quench.", "known_error": "It was 4% from the measured density (root mean square) in 45 oxide glasses and dense films.", "g_per_cm3": 5.95}, "thermal_conductivity": {"method": "Calculated by the harmonic theory of Allen and Feldman, in r²SCAN+rVV10 without spin, by our plane-wave PAW DFT code. That relaxed the cell's atoms again at its volume, to 0.003 eV/Å, and found its force constants by perturbation theory, at 500 eV and Γ. They were interpolated to 4×4×4 wavevectors, with the long-ranged forces of the Born charges. A mode's diffusivity sums its couplings to the others by the heat flux, and we gave that sum's delta function a Gaussian's standard deviation of 1.2 meV, which is four spacings of the lower half of the modes. The modes have Bose–Einstein statistics, and the structure is frozen at every temperature. Anharmonicity, the long free paths of sound waves, any electrons' heat and a film's interfaces are left out.", "known_error": "It usually reads low, and it failed its check on films. For about 55 bulk oxide glasses at room temperature, it gave a median 0.8 of the measured value, and 0.65 to 1.1 for eight in ten. About a quarter of those were measured as diffusivities, which we multiplied by our own heat capacities. For 19 oxide and nitride films the median was 0.8 too, but that range was 0.5 to 1.6, and it predicted the changes between one laboratory's films no better than assuming none. In–Zn and In–Ga–Zn oxides read 0.45 to 0.75, and no oxide of Hf or Zr could be checked. Other temperatures are nearly unchecked, and the cold values can be much lower still, as Si₃N₄'s was at 100 K.", "at_300_k_w_per_m_k": 0.775, "along_x_y_and_z_at_300_k_w_per_m_k": [0.81, 0.83, 0.687], "by_temperature_w_per_m_k": {"100 K": 0.413, "150 K": 0.555, "200 K": 0.655, "250 K": 0.725, "300 K": 0.775, "400 K": 0.837, "500 K": 0.872, "600 K": 0.892}}, "dielectric_response": {"method": "Perturbation theory in r²SCAN+rVV10 by our DFT code, on a shifted 2×2×2 mesh, with the ions' part from the harmonic modes at Γ. One soft mode can dominate that part in a cell.", "known_error": "These weren't themselves checked against measurements. In 356 oxide cells both constants were a median 2% above those of a method in VASP, whose static constant erred by about 25% against measured oxides. That one was 1.6 to 1.8 times too high for five of nine films with much La or Zr, and only 0.4 to 0.6 of the four highest measured constants, those of Nb₂O₅, SrTa₂O₆, LaLuO₃ and a bismuth borate.", "electronic_dielectric_constant": 3.92, "static_dielectric_constant": 11.9, "mean_born_charges_e": {"Al": 2.91, "In": 3.3, "O": -2.03, "Sn": 3.96}}, "run_times": ["r²SCAN+rVV10 relaxation, perturbation theory with a field and Allen–Feldman sums in our DFT code (96 atoms): 515 s on 16 vCPUs (AMD EPYC)."]}